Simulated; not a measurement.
{"formula": "Mg30FeCrO32", "space_group": "Pmmm", "property": "a calculation that gave no result", "of": {"calculation": "a search for hops corrected by DFT", "settings": {"ion": "O", "by": "interstitial", "charge": 0, "directions": 1}}, "method": {"name": "a search for hops corrected by DFT, for the crystal as relaxed in r²SCAN+U (U = 2.5 eV on Fe and 1 eV on Cr)", "program": "UPET 0.3.1, and the DFT code"}, "notes": ["The remaining notes are on the crystal's structure and ground state.", "In our tests on oxides, the gap in r²SCAN with a U missed measured ones by 0.5 eV on average, and was about as often too wide as too narrow.", "r²SCAN+U can choose the wrong magnetic order, or give one to a crystal that really has none.", "With a U, an order of the d orbitals can distort a crystal far more than it really does."], "caution": "Some of these results are doubtful; see the notes after them.", "structure": {"cell": {"a": 8.384, "b": 8.439, "c": 8.48}, "sites": [["Mg", "1a", 0, 0, 0], ["Mg", "1b", 0.5, 0, 0], ["Mg", "1c", 0, 0, 0.5], ["Mg", "1d", 0.5, 0, 0.5], ["Mg", "1e", 0, 0.5, 0], ["Mg", "1h", 0.5, 0.5, 0.5], ["Mg", "4u", 0, 0.25, 0.2485], ["Mg", "4v", 0.5, 0.2504, 0.2498], ["Mg", "4w", 0.2501, 0, 0.25], ["Mg", "4x", 0.2492, 0.5, 0.2493], ["Mg", "4y", 0.2501, 0.2484, 0], ["Mg", "4z", 0.2501, 0.2485, 0.5], ["Fe", "1f", 0.5, 0.5, 0], ["Cr", "1g", 0, 0.5, 0.5], ["O", "2i", 0.2495, 0, 0], ["O", "2j", 0.2505, 0, 0.5], ["O", "2k", 0.2523, 0.5, 0], ["O", "2l", 0.2466, 0.5, 0.5], ["O", "2m", 0, 0.2482, 0], ["O", "2n", 0, 0.2448, 0.5], ["O", "2o", 0.5, 0.243, 0], ["O", "2p", 0.5, 0.2501, 0.5], ["O", "2q", 0, 0, 0.2497], ["O", "2r", 0, 0.5, 0.2364], ["O", "2s", 0.5, 0, 0.2511], ["O", "2t", 0.5, 0.5, 0.258], ["O", "8A", 0.25, 0.2505, 0.2501]], "relaxed_in": "r²SCAN+U (U = 2.5 eV on Fe and 1 eV on Cr)", "starting_structure": "a calculated one from the Materials Project"}, "ground_state": {"method": "r²SCAN+U", "program": "dft", "energy_above_hull_meV_per_atom": 30, "magnetic_order": "ferrimagnetic"}, "notes_on_the_results": {"notes": ["Those differ slightly, which adds to the error of any difference between the runs, and can by itself fail a check.", "No barrier is given for interstitial O in a neutral cell, since DFT didn't settle the saddle in 10 steps from the learned potential's structure. The search ran in the learned potential PET-OMat, in a supercell of 64 atoms that repeats every 8.4 Å, with the crystal's lattice held. The supercell is neutral, but its interstitial may pass charge to the crystal's bands, and a real one may be charged. As the potential relaxes it in this supercell, without DFT, the interstitial can rest in several forms. Form A is at (0.30, 0.30, 0.20), with 3 Mg at 1.92 Å and 1 O at 1.43 Å. Form B, which is 0.01 eV higher, is at (0.20, 0.20, 0.30), with 3 Mg at 1.92 Å and 1 O at 1.43 Å. Form C, which is 0.01 eV higher, is at (0.30, 0.20, 0.20), with 3 Mg at 1.92 Å and 1 O at 1.43 Å. Form D, which is 0.02 eV higher, is at (0.05, 0.05, 0.30), with 3 Mg at 1.92 Å and 1 O at 1.43 Å. Form G, which is 0.04 eV higher, is at (0.20, 0.20, 0.20), with 3 Mg at 1.92 Å and 1 O at 1.43 Å. Form S, which is 0.10 eV higher, is at (0.20, 0.45, 0.45), with 1 Cr at 1.92 Å, 2 Mg at 1.93 Å and 1 O at 1.43 Å. Form V, which is 0.12 eV higher, is at (0.30, 0.45, 0.45), with 3 Mg at 1.92 Å and 1 O at 1.43 Å. Form W, which is 0.12 eV higher, is at (0.05, 0.45, 0.30), with 1 Cr at 1.88 Å, 2 Mg at 1.93 Å and 1 O at 1.45 Å. Form Y, which is 0.12 eV higher, is at (0.45, 0.45, 0.30), with 3 Mg at 1.91 Å and 1 O at 1.43 Å. Form Z, which is 0.15 eV higher, is at (0.45, 0.30, 0.05), with 2 Mg at 1.92 Å, 1 Fe at 1.95 Å and 1 O at 1.43 Å. Form B′, which is 0.16 eV higher, is at (0.20, 0.45, 0.05), with 3 Mg at 1.91 Å and 1 O at 1.45 Å. Form C′, which is 0.18 eV higher, is at (0.30, 0.45, 0.05), with 2 Mg at 1.91 Å, 1 Fe at 1.94 Å and 1 O at 1.43 Å. Form D′, which is 0.38 eV higher, is a pair of O atoms 1.89 Å apart that share one O7 site. Form E is 0.03 eV higher, F is 0.04 eV higher, H is 0.05 eV higher, I is 0.05 eV higher, J is 0.06 eV higher, K is 0.06 eV higher, L is 0.06 eV higher, M is 0.06 eV higher, N is 0.07 eV higher, O is 0.08 eV higher, P is 0.08 eV higher, Q is 0.09 eV higher, R is 0.09 eV higher, T is 0.10 eV higher, U is 0.10 eV higher, X is 0.12 eV higher, A′ is 0.15 eV higher and E′ is 0.55 eV higher. In r²SCAN+U, form D′ is the lowest, and form U is 0.14 eV higher, form Q is 0.15 eV higher, form B is 0.18 eV higher, form W is 0.18 eV higher, form E is 0.19 eV higher, form M is 0.21 eV higher, form G is 0.21 eV higher, form T is 0.21 eV higher, form K is 0.21 eV higher, form L is 0.21 eV higher, form C is 0.21 eV higher, form H is 0.22 eV higher, form A is 0.22 eV higher, form S is 0.23 eV higher, form V is 0.23 eV higher, form D is 0.24 eV higher, form I is 0.24 eV higher, form J is 0.24 eV higher, form P is 0.25 eV higher, form E′ is 0.26 eV higher, form F is 0.27 eV higher, form R is 0.27 eV higher, form N is 0.29 eV higher, form Z is 0.31 eV higher, form O is 0.32 eV higher, form C′ is 0.32 eV higher, form Y is 0.34 eV higher, form B′ is 0.35 eV higher, form A′ is 0.37 eV higher and form X is 0.37 eV higher. Energies are counted from the interstitial's lowest form, and the potential's values, in the same supercell, are in brackets. Those values, all of the potential's other figures below and the lengths of the hops come from structures that the potential relaxed and DFT didn't. The potential's figures are counted from its own lowest form, which it puts 0.38 eV below the one that is lowest in r²SCAN+U. The interstitial's hops calculated in r²SCAN+U are one from form B to form C′, of 2.40 Å, with its saddle at 0.11 eV (0.56); one from form W to form B′, in which 2 atoms move together, by 2.34 and 0.80 Å, at 0.16 eV (0.47); one from form D′ to form G, in which 2 atoms move together, by 2.18 and 0.76 Å, at 0.16 eV (0.57); one from form D′ to form Z, in which the interstitial only turns in place, 2 atoms moving by 1.06 and 0.76 Å, at 0.63 eV (0.37); one from form C′ to form B′, of 0.75 Å along ⟨111⟩, at 0.69 eV (0.49). DFT's steps broke off before they had settled the saddle at 0.16 eV, so that energy is only the last step's, and is no result. For the form that is 0.22 eV higher, the form that is 0.18 eV higher, the form that is 0.21 eV higher, the form that is 0.24 eV higher, the form that is 0.19 eV higher, the form that is 0.27 eV higher, the form that is 0.21 eV higher, the form that is 0.22 eV higher, the form that is 0.24 eV higher, the form that is 0.24 eV higher, the form that is 0.21 eV higher, the form that is 0.21 eV higher, the form that is 0.29 eV higher, the form that is 0.32 eV higher, the form that is 0.25 eV higher, the form that is 0.27 eV higher, the form that is 0.37 eV higher, the form that is 0.34 eV higher and the form that is 0.37 eV higher, DFT's energy is that of a structure which the potential relaxed and DFT didn't. The potential's own energies, on structures that it relaxed and DFT didn't, give 0.57 eV in this supercell. DFT has no energy for the saddle that limits the path, so none of its figures counts as a value. The potential's own figures are also in doubt, since the interstitial's forms shift against each other by 0.36 eV between supercells of 64 and 256 atoms. Within one search, any second potential only recalculates the energies, with no atom moved, and its figures aren't given here.", "The remaining notes are on the crystal's structure and ground state.", "The crystal's relaxation began in space group P4/mmm with 64 atoms in the primitive cell, and didn't keep that symmetry.", "The lowest calculated mixture of competing phases rests on the fitted energy of Fe, with which that metal's compounds are usually off by 0.1 eV for each of its atoms, and seldom by over 0.3. Alloys and other metal-rich compounds of Fe are left out in r²SCAN+U, and one of them might lower the mixture."]}, "run_times": {"this_calculation": ["The learned potential PET-OMat, relaxations and nudged elastic bands for an interstitial's hops, then single points of the smaller cell in MACE-MPA-0 (65 atoms, at least 114 paths, minima and saddles relaxed again with 257 atoms): 3.1 h on 16 vCPUs (AMD EPYC).", "The learned potential PET-OMat, finite-difference Hessian to precondition DFT's steps, 36 runs (65 atoms): 34 to 49 s each on 4 vCPUs (AMD EPYC), summing to 25 min.", "r²SCAN+U single point, 78 runs (65 atoms, 1 k-point, spin-polarised): 43 s to 4.5 min each on 4 vCPUs (Intel Xeon), summing to 1.9 h.", "r²SCAN+U single point, 4 runs (65 atoms, 1 k-point, spin-polarised): 3.2 to 13 min each on 4 vCPUs (Intel Xeon), summing to 39 min.", "Together these used 62 vCPU-hours."]}}